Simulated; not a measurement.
{"material": "amorphous SiO₂/largely crystalline HfO₂ with an oxide layer of 50% Bi and 50% Ge", "family": "dipole layers between amorphous silica and largely crystalline hafnia", "design": {"dopant": "Ge", "codopant": "Bi", "share": 50}, "added_cations_1e14_per_cm2": {"Bi": 3.63, "Ge": 3.63}, "method": "Learned potentials made this structure. NEP89 quenched the two films, and PET-MAD relaxed them, and then, with every mass set to 25 u, melted the middle of the stack at 5000 K, held it at 3200 K for 4.5 ps, cooled it to 1400 K in 9 ps and then to 100 K, and relaxed it. r²SCAN at 500 eV (PAW, Γ point, dipole correction) then relaxed it for up to 12 steps, towards 0.12 eV/Å. Atoms tagged 0 stayed where the potentials put them, and those tagged 2 moved as one body. The undoped stacks' and crystalline oxides' values were calculated beforehand in the DFT code, with the same PAW files. A threshold shift is the vacuum step of a blank, which is the same stack with a layer of HfO₂, less this stack's.", "check_against_measurements": "This method missed its check: for six elements, differences between mean shifts were 0.32 V off, where 0.25 was allowed and predicting no change gives 0.44. That supports a large change's direction, and not its size. The other quantities are unchecked. No measured shift was compared for Bi. No measured shift was compared for Ge.", "limits": "There is no silicon channel, gate metal or fixed charge, and the layer was put at the interface by hand. The potentials have no explicit long-range electrostatics. PET-MAD's energies favour large dipoles more than r²SCAN's do, so it probably exaggerates differences between layers. The slab's free faces can set its gap. The melt's height is fixed by an assumed volume for each oxide, which the added thickness mostly repeats.", "note": "This is one small glass. Its step scatters from glass to glass by 0.6 to 1.2 V, depending on the layer, so only the mean of many is a prediction. A state's shares are as the DFT code divides it among the atoms, and another division would give other shares.", "zero_of_the_shifts": "The blank only adds HfO₂ to HfO₂, which should shift nothing, yet its vacuum step lies 0.26 ± 0.05 V from that of the stack with no layer, for an unknown cause. So the zero of these shifts is unsure by about that much, and those from the blank were mostly more negative than the measured ones.", "threshold_shift_of_all_cells_V": {"mean": -0.493, "standard_error": 0.067, "cells": 128, "mean_from_the_stack_with_no_layer": -0.228}, "r2SCAN": {"vacuum_step_hafnia_less_silica_eV": -1.243, "slab_gap_eV": 4.376, "highest_filled_state_shares": {"O": 0.94, "Si": 0.0, "Hf": 0.03, "Ge": 0.0, "Bi": 0.03}, "lowest_empty_state_shares": {"O": 0.45, "Si": 0.01, "Hf": 0.05, "Ge": 0.08, "Bi": 0.4}, "threshold_shift_V": -0.587, "largest_force_left_eV_per_angstrom": 0.095, "dopants": {"Bi": {"effective_coordination_number": 2.97, "oxygen_bond_angstrom": 2.097, "share_of_its_oxygens_on_Si": 0.27, "share_of_its_oxygens_on_Hf": 0.55}, "Ge": {"effective_coordination_number": 4.18, "oxygen_bond_angstrom": 1.767, "share_of_its_oxygens_on_Si": 0.2, "share_of_its_oxygens_on_Hf": 0.6}}, "Si_O_Si_bridges": 45, "oxygens_on_one_Si": 6, "O_O_bonds": 0}, "structure_from_the_learned_potentials": {"cell_angstrom": [10.5, 10.5, 29.0], "elements": "O O Si O O Si O O O O Si Si O Si O O Si Si Si O Si O O O Si Si O O O O Si Si O O O O Si O O O O O Si O Si Si O Si O O O O Si O O O O O O O O Si O Si Si Si O O Si O O O O O Hf O O O O O O Hf Hf Hf Hf O Hf Hf O O O O O O O Hf O Hf O O O O O O Hf O Hf Hf O O Hf O Hf O O O O O Hf Hf Hf O O Hf O O O Hf O O O Hf Hf O O Hf O O O O Hf Hf O O O Ge O Bi O O O Ge Bi Bi O O O Bi O Ge O O O Ge O O", "tags": "1001110011011110011100101001010001101000000101000011000101100111111101012112212121111221111122222121122112221122212211111111222211122122121122221111111111111111111111", "positions_angstrom": [[9.73, 6.057, 10.457], [4.109, 6.675, 7.185], [1.584, 4.051, 7.708], [8.916, 9.263, 11.984], [7.102, 5.715, 10.799], [1.559, 3.729, 10.81], [2.352, 7.379, 5.432], [8.678, 5.124, 7.325], [2.523, 1.106, 9.717], [8.742, 3.319, 9.4], [1.629, 8.667, 6.152], [8.534, 5.568, 11.47], [9.72, 8.451, 14.296], [1.963, 8.512, 9.334], [6.515, 10.244, 11.97], [1.655, 8.47, 7.779], [7.398, 9.168, 8.241], [0.724, 6.463, 11.026], [7.936, 10.276, 11.193], [4.491, 4.368, 12.987], [3.836, 0.393, 6.01], [2.869, 3.189, 7.24], [0.465, 7.554, 12.208], [0.127, 3.354, 7.544], [4.31, 5.98, 12.755], [7.943, 5.652, 5.961], [7.91, 9.407, 5.141], [0.938, 9.403, 10.197], [6.96, 10.434, 7.321], [1.78, 7.003, 9.939], [5.672, 6.67, 7.605], [6.789, 10.482, 5.7], [5.194, 10.15, 5.46], [3.462, 9.15, 9.377], [2.838, 6.425, 13.339], [5.534, 3.272, 6.366], [9.498, 7.984, 12.77], [0.074, 8.82, 5.664], [6.182, 8.06, 8.3], [6.534, 6.389, 6.274], [7.602, 4.289, 5.089], [2.514, 9.981, 5.758], [3.943, 3.288, 6.011], [5.104, 0.58, 10.001], [9.007, 8.393, 5.867], [5.063, 0.389, 11.629], [3.984, 0.674, 7.616], [2.973, 6.073, 6.179], [8.116, 2.613, 6.992], [3.692, 1.853, 5.256], [0.307, 2.672, 10.953], [1.792, 4.209, 9.311], [9.042, 3.619, 7.84], [3.614, 4.779, 5.357], [7.008, 1.477, 5.056], [4.591, 6.184, 11.132], [8.846, 6.849, 5.314], [2.822, 3.015, 11.536], [8.728, 3.985, 11.886], [8.65, 8.45, 7.465], [5.913, 5.393, 8.573], [3.765, 0.251, 9.139], [8.571, 1.303, 11.187], [9.164, 2.777, 10.862], [4.421, 3.243, 11.822], [5.671, 5.298, 10.207], [8.59, 6.628, 12.717], [5.218, 3.766, 10.504], [7.038, 2.917, 5.826], [7.811, 9.705, 9.692], [1.665, 5.462, 6.93], [5.054, 1.873, 12.333], [0.55, 6.025, 23.938], [9.0, 5.981, 20.307], [2.851, 4.156, 19.83], [8.19, 7.766, 21.929], [5.47, 0.771, 22.124], [3.906, 1.103, 18.257], [8.235, 2.515, 23.883], [4.215, 9.53, 20.22], [0.545, 2.525, 23.943], [5.143, 5.988, 18.186], [2.822, 7.949, 19.744], [0.134, 5.926, 17.671], [0.173, 2.684, 18.432], [0.543, 9.528, 23.944], [6.943, 4.266, 23.511], [8.288, 7.884, 19.809], [9.536, 9.44, 20.334], [8.503, 9.714, 18.275], [4.284, 7.937, 18.248], [6.142, 2.518, 16.753], [8.19, 4.264, 21.925], [8.235, 9.512, 23.889], [5.47, 4.271, 22.121], [1.692, 7.776, 23.515], [0.22, 0.773, 22.127], [2.49, 0.661, 19.735], [2.94, 7.782, 21.928], [8.817, 1.801, 17.89], [9.374, 7.429, 18.121], [8.19, 0.763, 21.931], [5.47, 7.774, 22.123], [1.662, 2.509, 19.914], [5.295, 2.609, 18.502], [0.218, 7.776, 22.128], [4.354, 2.522, 22.41], [6.941, 7.767, 23.514], [9.291, 4.396, 18.092], [1.248, 4.601, 18.671], [1.69, 0.776, 23.518], [8.24, 6.01, 23.884], [9.606, 2.52, 22.412], [9.397, 2.554, 20.268], [5.794, 2.519, 23.938], [2.986, 9.527, 23.888], [4.016, 4.238, 18.144], [4.165, 2.644, 20.315], [8.139, 4.164, 19.786], [0.256, 9.244, 18.513], [3.911, 10.019, 16.823], [0.694, 0.477, 14.194], [3.635, 6.39, 15.944], [8.255, 0.736, 19.676], [2.941, 4.274, 21.925], [2.991, 6.026, 23.879], [2.988, 2.529, 23.886], [9.608, 6.02, 22.412], [2.024, 8.531, 15.003], [1.584, 9.413, 20.316], [3.813, 6.063, 20.122], [9.604, 9.523, 22.415], [6.939, 0.766, 23.515], [6.918, 9.646, 20.227], [5.797, 6.02, 23.935], [4.358, 6.023, 22.406], [7.827, 0.504, 15.359], [0.22, 4.271, 22.127], [1.299, 7.285, 18.651], [0.524, 0.71, 18.838], [1.695, 4.274, 23.513], [4.353, 9.523, 22.413], [5.793, 9.519, 23.941], [2.941, 0.78, 21.931], [6.172, 6.402, 16.505], [2.213, 6.775, 14.973], [5.436, 6.732, 13.654], [7.768, 9.24, 16.351], [1.252, 5.064, 11.664], [6.433, 7.367, 19.222], [10.33, 9.548, 16.548], [0.515, 9.45, 14.989], [1.889, 2.13, 14.877], [8.053, 2.429, 16.03], [5.004, 8.872, 15.464], [5.876, 9.973, 17.696], [2.338, 9.585, 17.988], [1.728, 0.335, 11.493], [0.857, 6.024, 15.769], [5.142, 7.167, 15.329], [6.869, 2.195, 19.693], [0.858, 2.556, 16.588], [3.709, 10.138, 12.072], [5.627, 9.032, 19.178], [6.405, 4.642, 18.965], [3.241, 0.794, 15.551]]}, "structure_after_r2SCAN": {"cell_angstrom": [10.5, 10.5, 29.0], "elements": "O O Si O O Si O O O O Si Si O Si O O Si Si Si O Si O O O Si Si O O O O Si Si O O O O Si O O O O O Si O Si Si O Si O O O O Si O O O O O O O O Si O Si Si Si O O Si O O O O O Hf O O O O O O Hf Hf Hf Hf O Hf Hf O O O O O O O Hf O Hf O O O O O O Hf O Hf Hf O O Hf O Hf O O O O O Hf Hf Hf O O Hf O O O Hf O O O Hf Hf O O Hf O O O O Hf Hf O O O Ge O Bi O O O Ge Bi Bi O O O Bi O Ge O O O Ge O O", "tags": "1001110011011110011100101001010001101000000101000011000101100111111101012112212121111221111122222121122112221122212211111111222211122122121122221111111111111111111111", "positions_angstrom": [[9.908, 6.1, 10.464], [4.109, 6.675, 7.185], [1.584, 4.051, 7.708], [9.077, 9.311, 11.951], [7.303, 5.743, 10.727], [1.686, 3.749, 10.819], [2.352, 7.379, 5.432], [8.678, 5.124, 7.325], [2.593, 1.124, 9.749], [8.816, 3.34, 9.415], [1.629, 8.667, 6.152], [8.706, 5.635, 11.476], [10.039, 8.645, 14.256], [2.046, 8.523, 9.317], [6.635, 10.262, 11.95], [1.655, 8.47, 7.779], [7.398, 9.168, 8.241], [0.902, 6.486, 11.038], [8.056, 10.299, 11.173], [4.744, 4.355, 13.008], [3.836, 0.393, 6.01], [2.869, 3.189, 7.24], [0.663, 7.596, 12.204], [0.127, 3.354, 7.544], [4.587, 5.975, 12.793], [7.943, 5.652, 5.961], [7.91, 9.407, 5.141], [1.026, 9.41, 10.183], [6.96, 10.434, 7.321], [1.95, 7.018, 9.942], [5.672, 6.67, 7.605], [6.789, 10.482, 5.7], [5.194, 10.15, 5.46], [3.537, 9.169, 9.343], [3.107, 6.367, 13.344], [5.534, 3.272, 6.366], [9.714, 8.073, 12.771], [0.074, 8.82, 5.664], [6.182, 8.06, 8.3], [6.534, 6.389, 6.274], [7.602, 4.289, 5.089], [2.514, 9.981, 5.758], [3.943, 3.288, 6.011], [5.175, 0.604, 9.991], [9.007, 8.393, 5.867], [5.169, 0.389, 11.62], [3.984, 0.674, 7.616], [2.973, 6.073, 6.179], [8.116, 2.613, 6.992], [3.692, 1.853, 5.256], [0.427, 2.697, 10.986], [1.829, 4.221, 9.304], [9.042, 3.619, 7.84], [3.614, 4.779, 5.357], [7.008, 1.477, 5.056], [4.815, 6.192, 11.171], [8.846, 6.849, 5.314], [2.995, 3.078, 11.504], [8.879, 4.045, 11.895], [8.65, 8.45, 7.465], [5.913, 5.393, 8.573], [3.824, 0.274, 9.148], [8.681, 1.335, 11.173], [9.282, 2.817, 10.875], [4.596, 3.26, 11.821], [5.844, 5.309, 10.212], [8.782, 6.717, 12.716], [5.437, 3.769, 10.53], [7.038, 2.917, 5.826], [7.871, 9.709, 9.678], [1.665, 5.462, 6.93], [5.16, 1.863, 12.344], [1.359, 6.16, 24.015], [9.824, 6.107, 20.38], [3.625, 4.286, 19.91], [8.999, 7.902, 22.006], [6.278, 0.906, 22.201], [4.675, 1.256, 18.315], [9.043, 2.65, 23.961], [5.007, 9.676, 20.296], [1.353, 2.66, 24.02], [5.915, 6.11, 18.316], [3.583, 8.087, 19.812], [0.844, 6.055, 17.8], [0.972, 2.815, 18.494], [1.352, 9.663, 24.021], [7.751, 4.401, 23.588], [9.078, 8.023, 19.903], [10.34, 9.578, 20.401], [9.278, 9.854, 18.36], [5.07, 8.057, 18.341], [6.936, 2.624, 16.835], [8.999, 4.399, 22.003], [9.043, 9.647, 23.967], [6.278, 4.406, 22.198], [2.501, 7.912, 23.592], [1.028, 0.908, 22.204], [3.297, 0.811, 19.822], [3.749, 7.917, 22.005], [9.612, 1.915, 17.98], [10.1, 7.557, 18.21], [8.999, 0.898, 22.008], [6.278, 7.909, 22.2], [2.442, 2.64, 20.005], [6.089, 2.759, 18.578], [1.026, 7.911, 22.205], [5.163, 2.657, 22.487], [7.749, 7.902, 23.591], [10.05, 4.501, 18.182], [2.031, 4.728, 18.744], [2.499, 0.911, 23.595], [9.048, 6.146, 23.961], [10.414, 2.656, 22.49], [10.202, 2.672, 20.34], [6.602, 2.654, 24.015], [3.794, 9.662, 23.966], [4.796, 4.367, 18.231], [4.953, 2.774, 20.389], [8.932, 4.281, 19.877], [1.032, 9.388, 18.55], [4.66, 10.162, 16.906], [1.147, 0.663, 14.267], [3.998, 6.661, 15.96], [9.026, 0.865, 19.764], [3.75, 4.409, 22.002], [3.799, 6.161, 23.956], [3.797, 2.664, 23.964], [10.416, 6.155, 22.489], [2.395, 8.635, 14.665], [2.385, 9.575, 20.383], [4.595, 6.193, 20.196], [10.412, 9.658, 22.493], [7.748, 0.901, 23.592], [7.694, 9.778, 20.316], [6.606, 6.155, 24.012], [5.166, 6.158, 22.484], [8.576, 0.546, 15.464], [1.028, 4.406, 22.204], [2.02, 7.418, 18.784], [1.384, 0.84, 18.824], [2.504, 4.409, 23.59], [5.162, 9.658, 22.491], [6.601, 9.654, 24.019], [3.749, 0.915, 22.009], [6.612, 6.408, 16.474], [2.593, 6.916, 14.94], [5.719, 6.738, 13.674], [8.439, 9.302, 16.491], [1.411, 5.087, 11.684], [7.242, 7.514, 19.255], [11.024, 9.519, 16.574], [0.938, 9.567, 14.917], [2.536, 2.2, 14.892], [8.846, 2.476, 16.102], [5.644, 8.955, 15.532], [6.643, 10.114, 17.775], [3.127, 9.641, 18.043], [1.82, 0.31, 11.512], [1.3, 6.193, 15.848], [5.567, 7.245, 15.355], [7.66, 2.336, 19.775], [1.566, 2.728, 16.611], [3.818, 10.137, 12.059], [6.406, 9.164, 19.256], [7.207, 4.776, 19.046], [3.841, 0.844, 15.624]]}, "run_times": ["melt and quench of 2 cells with the learned potential PET-MAD, 64 runs (166 atoms): 2,166 to 7,622 s each on 4 vCPUs (AMD EPYC, Intel Xeon).", "r²SCAN relaxation, 128 runs (166 atoms): 136 to 1,329 s each on 16 vCPUs (AMD EPYC, Intel Xeon).", "HSE06 single point, 4 runs (166 atoms): 404 to 640 s each on 16 vCPUs (AMD EPYC, Intel Xeon)."]}